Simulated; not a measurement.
{"formula": "Y6PdZn", "space_group": "I4/mmm", "property": "relaxed structure and formation energy", "method": {"name": "r²SCAN", "program": "dft", "known_error": "On alloys and other crystals with few anions or none in our tests, it missed measured formation enthalpies by 0.05 eV per atom and volumes by 1.5% on average. Its competing phases and elements may have used any of our builds. Put on one zero, their energies agreed within 0.13 meV per atom in nine of ten, but about one magnetic run in fifty ended in another state."}, "notes": ["A learned potential took the relaxation's first steps, and DFT finished it. No distortion of lower symmetry was looked for, except any that an order of spins or orbitals brings, so the crystal may be unstable against one.", "The hull is built from a list of measured and predicted phases of these elements, in the same method. Most of those were relaxed by a learned potential and then loosely by DFT, which in a few left the potential's cell as it was.", "In our tests the cohesive energies of 22 transition metals missed by 0.4 eV per atom on average, and a compound carries its elements' errors in proportion.", "The states at the Fermi level are averaged over about 0.1 eV.", "A label such as Y1 counts that element's sites, in the structure's order.", "The formation energy is relative to hcp Y (ferromagnetic in r²SCAN, unlike the real metal; the moments lower that metal by about 40 meV per Y atom), fcc Pd (ferromagnetic in r²SCAN, unlike the real metal; the moments lower that metal by about 10 meV per Pd atom) and hcp Zn.", "Our list of phases has no other structure of this formula, so none was compared.", "r²SCAN can give a metal moments that are too large, or that the real one lacks, and can choose the wrong order."], "caution": "Some of these results are doubtful; see the notes after them.", "values": {"formation_energy_eV_per_atom": -0.269, "energy_above_hull_meV_per_atom": 74, "cohesive_energy_eV_per_atom": 4.06, "band_gap_eV": 0.0, "states_at_fermi_level_per_eV_per_atom": 0.98, "unenhanced_sommerfeld_coefficient_mJ_per_K2_per_mol_of_atoms": 2.31, "density_g_per_cm3": 5.22, "volume_Å3_per_atom": 28.05, "magnetic_order": "antiferromagnetic", "kind_of_order_is_decided_in_this_method": true, "net_moment_μB_per_formula_unit": 0.0, "dimensions_of_bonding": 3, "is_polar": false, "nearest_neighbours_Å": {"Y–Pd": 3.05, "Y–Zn": 3.05, "Y–Y": 3.44}, "neighbours": {"Y1": "12 Y (4 at 3.57, 4 at 3.63 and 4 at 3.74 Å) [cuboctahedron]", "Y2": "2 Pd at 3.05 Å, 2 Zn at 3.05 Å and 9 Y at 3.44 to 3.74 Å", "Pd": "8 Y at 3.05 Å [cube]", "Zn": "8 Y at 3.05 Å [cube]"}, "shortest_distances_of_other_pairs_Å": {"Pd–Zn": 3.57}, "lowest_mixture_of_other_formulas": [{"formula": "Y3Pd", "space_group": "Pnma", "share_of_atoms": 0.5, "formation_energy_eV_per_atom": -0.481, "structure_is_from": "the Materials Project"}, {"formula": "Y2Zn", "space_group": "Pnma", "share_of_atoms": 0.375, "formation_energy_eV_per_atom": -0.273, "structure_is_from": "OQMD"}, {"formula": "Y", "share_of_atoms": 0.125}], "energy_above_that_mixture_meV_per_atom": 74}, "structure": {"cell": {"a": 5.046, "c": 17.623}, "sites": [["Y", "4e", 0, 0, 0.2544], ["Y", "8g", 0, 0.5, 0.0976], ["Pd", "2a", 0, 0, 0], ["Zn", "2b", 0, 0, 0.5]], "relaxed_in": "r²SCAN", "before_relaxation": {"source": "a calculated one from the Alexandria database", "space_group": "I4/mmm", "cell": {"a": 5.008, "c": 17.661}, "sites": [["Y", "4e", 0, 0, 0.2529], ["Y", "8g", 0, 0.5, 0.1007], ["Pd", "2a", 0, 0, 0], ["Zn", "2b", 0, 0, 0.5]]}}, "notes_on_the_results": {"notes": ["In its magnetic order, a distortion strains the crystal by up to 0.2% and shifts atoms by up to 0.04 Å, which is averaged out in the structure that is given."]}, "run_times": {"relaxation_and_ground_state": ["The learned potential PET-MAD, first guess at the structure, which DFT may not use (8 atoms): 12 s on 4 vCPUs (AMD EPYC).", "r²SCAN single point, 8 runs: from 7 s (8 atoms, 147 k-points, light settings) to 45 s (16 atoms, 72 k-points, spin-polarised, light settings) on 4 vCPUs (AMD EPYC), summing to 2.9 min.", "r²SCAN single point, 11 runs (spin-polarised): from 17 s (8 atoms, 576 k-points) to 2.5 min (32 atoms, 144 k-points) on 16 vCPUs (AMD EPYC), summing to 11 min.", "r²SCAN relaxation, 5 runs (spin-polarised, 5 steps): from 17 s (8 atoms, 243 k-points) to 2.6 min (32 atoms, 72 k-points) on 16 vCPUs (AMD EPYC), summing to 6.6 min.", "r²SCAN single point, 2 runs (spin-polarised, light settings): 53 s (8 atoms, 147 k-points) and 65 s (16 atoms, 72 k-points) on 4 vCPUs (AMD EPYC).", "r²SCAN single point with band energies (32 atoms, 144 k-points, bands at 72 k-points, spin-polarised): 4.7 min on 16 vCPUs (AMD EPYC).", "Together these used 6.3 vCPU-hours."]}}